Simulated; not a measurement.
{"formula": "Sr3SnN", "space_group": "C2/m", "property": "effective masses", "method": {"name": "r²SCAN+rVV10 without spin–orbit coupling or phonons, as the bare bands' conductivity masses, averaged over each edge's carriers at 300 K", "program": "The DFT code and BoltzTraP2 26.3.1", "known_error": "In our tests against HSE06 with spin–orbit coupling, r²SCAN's mean masses were 8% off for the electrons of 12 semiconductors and 13% off for the holes of nine, which were mostly too light."}, "notes": ["A carrier's mass is the harmonic mean over directions.", "The distance to the next band is the least at one k-point, among the states within 0.1 eV of the edge.", "Spin–orbit coupling on its heavy atoms can change the masses markedly.", "Coordinates of k are in the reciprocal axes of the conventional cell."], "caution": "The crystal's structure or ground state is in some doubt; see the notes after the results.", "values": {"electron_mass_mₑ": 0.29, "electron_masses_by_direction_mₑ": {"along b": 0.24, "at 20° from the normal to the ab plane": 0.29, "at 5° from [10−1]": 0.36}, "electron_density_of_states_mass_mₑ": 0.4, "effective_density_of_conduction_states_at_300_K_per_cm3": 6.2e+18, "conduction_bottom_at": "near k = (0.43, 0, 0.17)", "distance_to_the_next_conduction_band_eV": 0.76, "hole_mass_mₑ": 0.49, "hole_masses_by_direction_mₑ": {"along b": 0.3, "at 14° from c": 0.56, "at 14° from the normal to the bc plane": 1.0}, "hole_density_of_states_mass_mₑ": 0.56, "effective_density_of_valence_states_at_300_K_per_cm3": 1.1e+19, "valence_top_at": "Γ", "distance_to_the_next_valence_band_eV": 0.0}, "structure": {"cell": {"a": 11.989, "b": 7.824, "c": 6.568, "beta": 104.53}, "sites": [["Sr", "4i", 0.1628, 0, 0.3248], ["Sr", "8j", 0.0847, 0.2154, 0.7895], ["Sn", "4i", 0.3627, 0, 0.7989], ["N", "2a", 0, 0, 0], ["N", "2c", 0, 0, 0.5]], "relaxed_in": "r²SCAN+rVV10", "starting_structure": "a calculated one from the Open Quantum Materials Database"}, "ground_state": {"method": "r²SCAN+rVV10", "program": "dft", "energy_above_hull_meV_per_atom": 23, "magnetic_order": "none"}, "notes_on_the_results": {"notes": ["The remaining notes are on the crystal's structure and ground state.", "Another structure of this formula, one from OQMD in space group Pm-3m, lies 12 meV per atom below the crystal.", "In r²SCAN+rVV10, a gap as narrow as this crystal's is often half the real one, or less."]}, "run_times": {"this_property": ["r²SCAN+rVV10 single point with band energies, 6 runs (10 atoms, 72 k-points): from 12 s (bands at 55 k-points) to 22 s (bands at 320 k-points) on 16 vCPUs (Intel Xeon), summing to 1.8 min.", "r²SCAN+rVV10 single point with band energies (10 atoms, 72 k-points, bands at 1 k-point): 20 s on 4 vCPUs (Intel Xeon).", "BoltzTraP2, band interpolation and Boltzmann transport (10 atoms, 3 bands, 751 irreducible k-points): 25 s on 4 vCPUs (Intel Xeon).", "Together these used 32 vCPU-minutes."]}}